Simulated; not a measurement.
{"formula": "MnFeCrO4", "space_group": "P4_122", "property": "a calculation that gave no result", "of": {"calculation": "magnetocrystalline anisotropy", "settings": {"functional": "r2SCAN", "self-consistent": false}}, "method": {"name": "magnetocrystalline anisotropy, for the crystal as relaxed in r²SCAN+U (U = 1.7 eV on Mn, 2.5 eV on Fe and 1 eV on Cr)", "program": "dft"}, "notes": ["The remaining notes are on the crystal's structure and ground state.", "In our tests on oxides, the gap in r²SCAN with a U missed measured ones by 0.5 eV on average, and was about as often too wide as too narrow.", "r²SCAN+U can choose the wrong magnetic order, or give one to a crystal that really has none."], "structure": {"cell": {"a": 6.004, "c": 8.502}, "sites": [["Mn", "4c", 0.2521, 0.2521, 0.375], ["Fe", "4a", 0, 0.251, 0], ["Cr", "4b", 0.5, 0.2491, 0], ["O", "8d", 0.0249, 0.2532, 0.7606], ["O", "8d", 0.2538, 0.4741, 0.9847]], "relaxed_in": "r²SCAN+U (U = 1.7 eV on Mn, 2.5 eV on Fe and 1 eV on Cr)", "starting_structure": "a calculated one from the Open Quantum Materials Database"}, "ground_state": {"method": "r²SCAN+U", "program": "dft", "energy_above_hull_meV_per_atom": 0, "magnetic_order": "ferrimagnetic"}, "notes_on_the_results": {"notes": ["The anisotropy is not settled, since the spins' response to spin–orbit coupling comes out unstable. An unstable response may be the method's fault, or the calculated collinear order may be no minimum."]}, "run_times": {"this_calculation": ["r²SCAN single point with force-theorem magnetic anisotropy, stopped by an error, 3 runs (28 atoms, 32 k-points, spin-polarised): 66 s to 2.1 min each on 16 vCPUs (AMD EPYC), summing to 4.4 min."]}}